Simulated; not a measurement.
{"formula": "CaCuW2O8", "space_group": "P-1", "property": "electric field gradients and quadrupole couplings", "method": {"name": "r²SCAN+U (U = 3 eV on Cu and 3 eV on W)", "program": "dft", "known_error": "In our tests on 74 crystals, none a known magnet or with a U, 83 quadrupole couplings lay typically 10% from the measured ones, but small ones can be far off, and in four salts with nearly degenerate d orbitals Fe's Mössbauer splittings were mostly 1.6 to 3 times too large."}, "notes": ["The gradients are for atoms at rest. Vzz is the tensor's principal value of largest size. A coupling is the size of eQVzz/h, for the isotope's tabulated quadrupole moment Q (Stone, IAEA, INDC(NDS)-0833, 2021). A site's number counts its element's sites in the structure's order.", "Spin–orbit coupling is left out, which can move the gradients at and beside W. In our tests it moved some heavy elements' by next to nothing, and Bi's in Bi₂Se₃ by over half.", "We haven't compared a gradient at W with measurement, so the known error doesn't cover it.", "The gradients are those of the magnetic state, whose order, uneven filling of the orbitals or slight distortion can give a site a gradient or an asymmetry that the structure's symmetry forbids. Where it makes a site's atoms differ, the largest is given. An NQR line leaves out the hyperfine field of that order, which would split it.", "The remaining notes are on the crystal's structure and ground state.", "In our tests on ten oxides and oxychlorides of divalent Cu, the gap in r²SCAN with a U missed measured ones by 0.4 eV on average, and was from 1.0 too narrow to 0.4 too wide.", "r²SCAN+U can choose the wrong magnetic order, or give one to a crystal that really has none."], "caution": "The crystal's structure or ground state is in some doubt; see the notes after the results.", "structure": {"cell": {"a": 4.867, "b": 5.945, "c": 6.105, "alpha": 68.47, "beta": 88.54, "gamma": 67.98}, "sites": [["Ca", "1a", 0, 0, 0], ["Cu", "1f", 0.5, 0, 0.5], ["W", "2i", 0.2449, 0.5191, 0.6725], ["O", "2i", 0.161, 0.2985, 0.4873], ["O", "2i", 0.2023, 0.3034, 0.9446], ["O", "2i", 0.2851, 0.7813, 0.7332], ["O", "2i", 0.3571, 0.6995, 0.3235]], "relaxed_in": "r²SCAN+U (U = 3 eV on Cu and 3 eV on W)", "starting_structure": "a calculated one from the Alexandria database"}, "values": {"sites": {"Ca": {"Vzz_1e21_V_per_m2": 4.24, "asymmetry": 0.23, "isotope": "43Ca", "quadrupole_coupling_size_MHz": 4.18, "highest_NQR_line_MHz": 0.891}, "Cu": {"Vzz_1e21_V_per_m2": -13.2, "asymmetry": 0.14, "Vzz_axis": "at 86° to its shortest bond (to O)", "isotope": "63Cu", "quadrupole_coupling_size_MHz": 70.5, "highest_NQR_line_MHz": 35.4}, "W": {"Vzz_1e21_V_per_m2": 21.5, "asymmetry": 0.7}, "O1": {"Vzz_1e21_V_per_m2": -6.25, "asymmetry": 0.69, "isotope": "17O", "quadrupole_coupling_size_MHz": 3.87, "highest_NQR_line_MHz": 1.08}, "O2": {"Vzz_1e21_V_per_m2": -1.41, "asymmetry": 0.72, "isotope": "17O", "quadrupole_coupling_size_MHz": 0.874, "highest_NQR_line_MHz": 0.242}, "O3": {"Vzz_1e21_V_per_m2": 2.84, "asymmetry": 0.33, "isotope": "17O", "quadrupole_coupling_size_MHz": 1.76, "highest_NQR_line_MHz": 0.516}, "O4": {"Vzz_1e21_V_per_m2": 3.04, "asymmetry": 0.43, "isotope": "17O", "quadrupole_coupling_size_MHz": 1.88, "highest_NQR_line_MHz": 0.545}}}, "ground_state": {"method": "r²SCAN+U", "program": "dft", "energy_above_hull_meV_per_atom": 36, "magnetic_order": "antiferromagnetic"}, "notes_on_the_results": {"notes": ["By Löwdin's projections, Cu's d orbitals hold 9.25 electrons, and dxy + dx²−y² − (dxz + dyz)/2 − dz² is −0.65, with z along the axis of Vzz. These counts move charge from anions to cations, so they compare only between sites with like neighbours, and to about 0.03 electron. A positive imbalance makes Vzz more positive, but uneven p orbitals, which aren't counted, often outweigh it.", "The remaining notes are on the crystal's structure and ground state.", "The electrons with a U may settle in several states, and this is the lowest that a search found in this cell."]}, "run_times": {"this_property": ["r²SCAN+U single point with electric field gradients (24 atoms, 144 k-points, spin-polarised): 66 s on 16 vCPUs (AMD EPYC).", "r²SCAN+U single point (24 atoms, 144 k-points, spin-polarised): 80 s on 16 vCPUs (AMD EPYC).", "Together these used 39 vCPU-minutes."]}}